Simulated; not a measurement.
{"material": "amorphous WO₃", "defect": "interstitial H", "method": "These results are calculated by density functional theory, in the hybrid HSE06 unless a key names another functional. The film is modelled by 6 periodic cells, with no surface, which were chosen from 7 for a low energy and a wide gap. First the learned potential PET-MAD-S 1.6 quenched them from the melt at about 70 K/ps, with springs to keep hot anions from pairing. r²SCAN then aged each by keeping whichever of over 100 local disturbances lowered it, and r²SCAN+rVV10 relaxed it to zero stress. Plain r²SCAN then relaxed its atoms once more. Each site is a random hollow of a cell. The film only relaxes about the defect, and isn't melted or annealed with it, so an impurity that was there during growth may be bonded otherwise. The search can move the defect by a bond or more, and to another place at each charge. Our plane-wave PAW DFT code relaxed each charge at fixed volume and spin, first in r²SCAN (500 eV) from distorted starts and from the neighbouring charges' structures, and then in HSE06 (450 eV) from the best of those, at Γ. Spin–orbit coupling and zero-point motion are left out. Charged cells have Kumagai and Oba's correction, and vertical levels that of Gake et al., both in our own code, with the film's dielectric constants from perturbation theory in r²SCAN, at Γ in one to three of its cells. A carrier that is trapped away from the defect gets a point charge of its own, even in a neutral cell. Where such a neutral has one pair and no spin, the defect's point charge is shifted by the dipole of the ions' moves. With a distant carrier the correction is rough, and can be off by more than the error stated below.", "known_error": "In our tests, mostly on vacancies, H and main-group guests in oxides and nitrides, a site's thermodynamic level in HSE06 moved by 0.05 eV in VASP at the same structures (root mean square), by 0.2 in a cell four times as large, and by 0.2 with 60% more starts, which moved a mean of six sites by 0.1. Most hardly moved, and a few by 1 eV or more. Those starts moved HSE06's vertical levels by 0.4 eV, and formation energies in both HSE06 and r²SCAN by 0.2, apart from two sites in Si₃N₄. Where we compared them, HSE06's gaps of such cells lay from about 1.5 eV under measured ones (SiO₂ and AlN) to about 1 over (Nb₂O₅), so whether a level near an edge is in a real film's gap isn't settled.", "check_against_measurements": "In HSE06, eleven vertical levels in amorphous oxides were 0.9 eV from measured absorption, photoemission and detrapping energies (root mean square), which misses our bar of 0.6, though an absorption also has the attraction that these leave out. The error in a change was 1.2 eV, against 2.1 for predicting none. HSE06's thermodynamic levels in two silicate glasses failed against redox potentials in melts: under 80% of pairs were in order, and changes were worse than predicting none. A melt compensates each charge and these cells don't, and the errors follow the defect's charge, by about 1 eV for each unit.", "definitions": "A level is the Fermi level at which two relaxed charges are equal in energy, whatever barrier lies between them. A vertical level keeps the atoms of its first charge, and has no attraction between electron and hole. Each method's edges are its own highest filled and lowest empty levels of the same cell with nothing added. They can be tail states, and they and the film's own traps can lie on the miscoordinated atoms that a fast quench leaves. U is the level at which a charge gains an electron less that at which it loses one. It is given only at sites where every carrier is on or beside the defect, so its mean needn't be the difference of the mean levels. A carrier counts as spread if under about half of it lies in a sphere of 15 atoms' volume. So small a cell can't hold a shallow, hydrogen-like state. A state with no unpaired electron is spin-restricted. Each method has its own state of each charge, which is the lowest that it found before any correction, except that one with a spread carrier has to be 0.7 eV lower to count, and one with a carrier trapped elsewhere 0.5 eV. Charges that weren't tried can be lower, as the film itself can trap further carriers. A bond is any contact within 0.45 Å of the covalent radii's sum that no third atom bridges at over 80°. But two cations, or two anions, that have two N or O neighbours in common count as bonded only if they share a filled orbital near the gap. Formation energies have the Fermi level at the method's own valence edge, and exchange atoms with H₂ molecules. They leave out what the glass itself gained, where undoing the defect shows a gain. An atom's spin or share is that in its Voronoi cell. Where a state lists contacts between the film's cations, two that have an N or O neighbour in common appear only if they share a filled orbital near the gap. A real bond can be missing from that list.", "charges_tried": ["+1", "0", "−1"], "site": "6 of 6", "place_angstrom": [6.7, 3.45, 9.15], "the_host_cells_atoms_by_number_of_bonds_in_r2scan": {"O": {"1": 21, "2": 57, "3": 3}, "W": {"4": 4, "5": 10, "6": 13}}, "structure_before_relaxing_made_from_the_r2scan_host": {"lattice_angstrom": [[12.818, -0.626, 0.386], [-0.634, 13.418, -0.146], [0.397, -0.143, 13.068]], "positions_angstrom": {"O1": [1.51, 5.16, 4.54], "O2": [4.55, 10.48, 3.05], "O3": [9.74, 9.79, 2.03], "O4": [10.99, 12.22, 1.37], "O5": [0.11, 6.34, 6.6], "O6": [12.67, 10.28, 1.4], "O7": [3.08, 13.55, 7.87], "O8": [0.74, 8.16, 2.77], "O9": [7.07, 10.0, 2.17], "O10": [9.64, 12.09, 12.38], "O11": [1.46, 9.26, 10.87], "O12": [0.06, 8.62, 5.39], "O13": [5.07, 10.85, 0.42], "O14": [7.03, 4.53, 1.47], "O15": [9.37, 3.43, 2.21], "O16": [4.3, 1.3, 5.7], "O17": [1.73, 8.74, 7.62], "O18": [1.25, 0.39, 7.02], "O19": [3.68, 3.66, 4.48], "O20": [5.0, 13.12, 2.47], "O21": [11.99, 0.79, 12.95], "O22": [4.02, 8.7, 11.58], "O23": [7.78, 6.25, 3.57], "O24": [12.68, 12.21, 3.57], "O25": [4.4, 11.35, 11.08], "O26": [12.05, 1.22, 8.35], "O27": [1.98, 10.83, 3.9], "O28": [2.11, 11.34, 6.67], "O29": [3.83, 9.26, 5.94], "O30": [6.47, 2.17, 0.2], "O31": [-1.19, 9.17, 7.66], "O32": [0.16, 3.59, 6.24], "O33": [1.64, 0.34, 9.79], "O34": [12.13, 8.07, 13.01], "O35": [10.97, 7.43, 2.47], "O36": [5.68, 8.25, 3.86], "O37": [4.65, 11.35, 7.49], "O38": [1.65, 1.95, 4.9], "O39": [4.26, 2.11, 2.54], "O40": [10.07, 9.41, 12.48], "O41": [11.84, 9.55, 3.78], "O42": [2.25, 11.33, 9.26], "O43": [6.48, 0.33, 7.08], "O44": [8.61, 3.79, -0.59], "O45": [3.12, 0.14, 3.64], "O46": [8.27, 9.63, 4.52], "O47": [7.62, 7.46, 6.26], "O48": [11.5, 10.67, 6.2], "O49": [10.76, 1.0, 2.56], "O50": [3.85, 9.32, 8.99], "O51": [3.88, 8.53, 1.45], "O52": [2.83, 11.77, 1.5], "O53": [11.77, -0.79, 10.61], "O54": [11.85, 0.47, 5.69], "O55": [2.2, 6.17, 1.03], "O56": [5.01, 5.5, 3.34], "O57": [4.21, 12.28, 4.95], "O58": [10.28, 10.19, 9.89], "O59": [10.66, 4.45, 6.4], "O60": [8.38, 12.39, 1.83], "O61": [3.65, 6.07, 6.01], "O62": [10.01, 11.61, 3.8], "O63": [8.9, 14.14, 9.65], "O64": [2.97, 7.12, 3.47], "O65": [6.19, 7.43, 1.42], "O66": [2.41, 10.97, 12.31], "O67": [12.0, 5.85, 4.47], "O68": [-0.27, 11.7, 8.21], "O69": [11.75, 3.27, 4.19], "O70": [9.22, 2.01, 4.72], "O71": [12.84, 6.61, 9.52], "O72": [7.07, 1.95, 2.59], "O73": [10.3, 7.69, 5.16], "O74": [7.84, -1.38, 4.37], "O75": [8.83, 7.29, 0.8], "O76": [4.69, 13.44, 13.09], "O77": [9.98, 12.03, 7.99], "O78": [1.44, 8.76, 0.42], "O79": [9.42, 1.2, 13.67], "O80": [9.31, 9.51, 7.31], "O81": [12.42, 10.51, 11.88], "W82": [10.42, 0.08, 0.76], "W83": [8.84, 8.55, 5.81], "W84": [10.17, 8.3, 1.12], "W85": [11.03, 10.37, 7.79], "W86": [3.24, 5.53, 4.47], "W87": [8.04, 2.96, 0.77], "W88": [10.68, 10.76, 11.52], "W89": [5.53, 9.05, 2.37], "W90": [1.42, 12.69, 8.39], "W91": [2.29, 7.68, 1.8], "W92": [10.35, 13.43, 9.11], "W93": [3.25, 9.88, 10.64], "W94": [4.38, 12.97, 6.67], "W95": [8.23, 11.22, 3.16], "W96": [5.67, 1.24, 1.8], "W97": [0.79, 9.82, 12.6], "W98": [4.19, 11.71, 12.94], "W99": [12.21, 4.47, 5.7], "W100": [10.27, 2.46, 3.47], "W101": [3.35, 1.84, 4.35], "W102": [12.07, 7.75, 4.24], "W103": [3.25, 11.8, 3.35], "W104": [0.23, 1.73, 6.3], "W105": [11.56, 11.19, 2.84], "W106": [6.52, 5.95, 2.47], "W107": [3.18, 10.04, 7.29], "W108": [0.15, 7.91, 7.59], "H109": [6.7, 3.45, 9.15]}}, "gap_in_hse06_ev": 3.77, "gap_in_r2scan_ev": 2.73, "levels": [{"charges": "+1/0", "above_valence_edge_in_hse06_ev": 3.78, "below_conduction_edge_in_hse06_ev": -0.01, "above_valence_edge_in_r2scan_ev": 2.98, "notes_on_hse06": ["Here it lies above the conduction edge, so charge 0 is at best metastable.", "Here the spin changes on the atoms beside the H, and hardly on the H itself."]}, {"charges": "0/−1", "above_valence_edge_in_hse06_ev": 3.4, "below_conduction_edge_in_hse06_ev": 0.37, "above_valence_edge_in_r2scan_ev": 2.45, "notes_on_hse06": ["Here a carrier lies mainly on the film's atoms beyond the defect's first neighbours at charge −1, in a trap that the film has anyway or that the defect made."]}, {"charges": "+1/−1", "above_valence_edge_in_hse06_ev": 3.59, "below_conduction_edge_in_hse06_ev": 0.18, "above_valence_edge_in_r2scan_ev": 2.72, "notes_on_hse06": ["Here a carrier lies mainly on the film's atoms beyond the defect's first neighbours at charge −1, in a trap that the film has anyway or that the defect made."]}], "vertical_levels": [{"from_charge": "0", "to_charge": "+1", "above_valence_edge_in_hse06_ev": 2.09, "below_conduction_edge_in_hse06_ev": 1.68}], "states_in_hse06": [{"charge": "+1", "unpaired_electrons": 0, "carriers": "on or beside the defect", "lowest_of_the_charges_tried_at_fermi_levels": "below 3.59 eV", "formation_energy_in_hse06_ev": -4.04, "formation_energy_in_r2scan_ev": -3.09, "correction_included_in_hse06_ev": 0.05, "bonds_of_the_added_H": "O at 1.00 Å", "unpaired_electrons_tried_in_either_method": [0], "starts": {"HSE06": 1, "r²SCAN": 19}, "largest_force_ev_per_angstrom": 0.041, "relaxed_positions_of_atoms_that_moved_over_0.15_angstrom": {"O5": [-0.04, 6.38, 6.68], "O10": [10.03, 12.2, 12.13], "O18": [1.21, 0.54, 7.17], "O21": [12.21, 0.9, 12.98], "O23": [7.71, 6.11, 3.63], "O26": [11.92, 1.33, 8.27], "O31": [-1.23, 9.32, 7.65], "O40": [9.92, 9.25, 12.45], "O47": [7.63, 7.64, 6.25], "O48": [11.58, 10.8, 6.24], "O53": [9.7, 0.75, 9.91], "O60": [8.54, 12.28, 1.59], "O63": [8.47, 14.67, 7.08], "O68": [-0.33, 11.85, 8.3], "O71": [12.65, 6.74, 9.57], "O72": [7.17, 1.84, 2.53], "O74": [7.96, -1.24, 4.12], "O77": [9.97, 12.18, 7.95], "O79": [9.59, 1.2, 13.62], "O80": [9.32, 9.69, 7.25], "O81": [12.36, 10.37, 11.85], "W82": [10.63, 0.13, 0.69], "W83": [8.84, 8.7, 5.78], "W85": [11.02, 10.53, 7.79], "W88": [10.63, 10.56, 11.56], "W92": [9.67, 13.95, 8.21], "W95": [8.3, 11.22, 2.98], "W108": [0.03, 7.98, 7.63], "H109": [9.11, 1.47, 6.25]}}, {"charge": "0", "unpaired_electrons": 1, "carriers": "on or beside the defect", "formation_energy_in_hse06_ev": -0.26, "formation_energy_in_r2scan_ev": -0.1, "bonds_of_the_added_H": "O at 0.96 Å", "atoms_with_most_spin": [{"atom": "W87", "spin": 0.67, "from_the_added_atom_angstrom": 2.7, "bonds": "O at 1.67, O at 1.95, O at 1.99, O at 2.02, O at 2.08, O at 2.23 Å"}, {"atom": "W82", "spin": 0.11, "from_the_added_atom_angstrom": 4.7, "bonds": "O at 1.69, O at 1.84, O at 1.92, O at 1.97, O at 2.04, O at 2.17 Å"}], "other_minima": [{"uncorrected_energy_over_this_in_hse06_ev": -0.47, "unpaired_electrons": 1, "carriers": "some trapped elsewhere in the film"}, {"uncorrected_energy_over_this_in_hse06_ev": -0.43, "unpaired_electrons": 1, "carriers": "some trapped elsewhere in the film"}], "unpaired_electrons_tried_in_either_method": [1], "starts": {"HSE06": 3, "r²SCAN": 25}, "largest_force_ev_per_angstrom": 0.03, "relaxed_positions_of_atoms_that_moved_over_0.15_angstrom": {"O30": [6.41, 2.23, 0.03], "O44": [8.78, 3.8, -0.64], "O72": [7.0, 2.09, 2.36], "W87": [8.18, 3.07, 0.74], "H109": [6.72, 1.72, 12.22]}}, {"charge": "−1", "unpaired_electrons": 0, "carriers": "some trapped elsewhere in the film", "lowest_of_the_charges_tried_at_fermi_levels": "above 3.59 eV", "formation_energy_in_hse06_ev": 3.14, "formation_energy_in_r2scan_ev": 2.34, "correction_included_in_hse06_ev": 0.05, "bonds_of_the_added_H": "O at 1.00 Å", "trapped_pairs": [{"what": "a pair of electrons", "mainly_on": [{"atom": "W91", "share": 0.16, "from_the_added_atom_angstrom": 8.9, "bonds": "O at 1.68, O at 1.89, O at 1.91, O at 1.92, O at 1.94 Å"}, {"atom": "W97", "share": 0.16, "from_the_added_atom_angstrom": 9.7, "bonds": "O at 1.81, O at 1.82, O at 1.90, O at 1.92, O at 2.04, O at 2.16 Å"}, {"atom": "W102", "share": 0.13, "from_the_added_atom_angstrom": 6.9, "bonds": "O at 1.84, O at 1.88, O at 1.90, O at 1.90, O at 1.90, O at 2.04 Å"}]}], "other_minima": [{"uncorrected_energy_over_this_in_hse06_ev": 0.13, "unpaired_electrons": 0}, {"uncorrected_energy_over_this_in_hse06_ev": 0.14, "unpaired_electrons": 2}], "unpaired_electrons_tried_in_either_method": [0, 2], "starts": {"HSE06": 3, "r²SCAN": 20}, "largest_force_ev_per_angstrom": 0.027, "relaxed_positions_of_atoms_that_moved_over_0.15_angstrom": {"O1": [1.47, 5.11, 4.33], "O5": [0.39, 6.44, 6.41], "O8": [0.63, 8.02, 2.83], "O10": [10.08, 12.31, 12.1], "O12": [-0.26, 8.61, 5.43], "O13": [5.09, 10.98, 0.32], "O17": [1.55, 8.72, 7.88], "O18": [1.35, 0.69, 7.25], "O21": [12.24, 0.97, 13.08], "O23": [7.7, 6.08, 3.7], "O26": [12.03, 1.47, 8.32], "O28": [1.9, 11.36, 6.79], "O29": [3.48, 9.23, 6.0], "O31": [-0.93, 9.8, 7.59], "O32": [0.48, 3.65, 6.25], "O33": [1.89, 0.49, 10.06], "O37": [4.49, 11.29, 7.46], "O38": [1.66, 1.81, 4.83], "O40": [9.88, 9.37, 12.44], "O46": [8.22, 9.82, 4.46], "O47": [7.57, 7.88, 6.44], "O48": [11.69, 11.27, 6.29], "O53": [9.8, 1.04, 10.0], "O54": [11.86, 0.61, 5.81], "O58": [10.25, 10.44, 9.85], "O59": [10.98, 4.28, 6.6], "O60": [8.52, 12.28, 1.5], "O61": [3.55, 5.95, 6.0], "O62": [10.0, 11.63, 3.64], "O63": [8.53, 14.95, 7.18], "O65": [6.24, 7.35, 1.58], "O67": [11.79, 5.83, 4.54], "O68": [-0.38, 12.23, 8.47], "O71": [11.82, 6.72, 8.78], "O73": [10.09, 7.79, 5.11], "O74": [7.9, -1.23, 4.0], "O75": [8.88, 7.15, 0.63], "O77": [9.91, 12.41, 8.05], "O79": [9.6, 1.23, 13.64], "O80": [9.49, 9.89, 7.15], "W82": [10.67, 0.15, 0.74], "W83": [8.82, 8.83, 5.81], "W85": [11.1, 10.81, 7.79], "W90": [1.41, 12.87, 8.6], "W92": [9.73, 14.19, 8.29], "W95": [8.25, 11.22, 2.9], "W99": [12.41, 4.54, 5.74], "W102": [11.84, 7.65, 4.08], "W104": [0.36, 1.85, 6.29], "W107": [2.94, 10.05, 7.37], "W108": [-0.04, 8.14, 7.25], "H109": [9.16, 1.69, 6.34]}}]}